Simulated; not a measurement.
{"formula": "Cd2ZnSe3", "space_group": "Imm2", "property": "point defect", "of": {"defect": "Se on Zn's site"}, "method": {"name": "HSE06 supercell at one k-point, with the atoms held where r²SCAN+rVV10 left them after a search in PBEsol, and corrected for its size", "program": "VASP 6.6.1, with our DFT code for the band gap and the permittivities, and pydefect 0.10.1 for the correction", "known_error": "This sort of defect wasn't checked systematically, but donors' levels deeper than 0.1 eV were 0.3 eV from measured ones on average, and anion vacancies' 0.5 eV."}, "notes": ["Charges from +4 to −2 were calculated, in a supercell of 48 atoms whose images lie 10.3 Å apart. There, at one mean-value k-point, away from Γ, VASP relaxed 29 defect structures with PBEsol, and then, with r²SCAN+rVV10, the best at each charge that the defect held. A relaxation stops, often at its first step in the second functional, once it is predicted to gain under 4 meV more in the first or 8 meV in the second, and that gain is counted. One that runs out of steps may have up to 50 meV left. The size correction (after Kumagai and Oba) uses a static permittivity of 9.7 to 9.9 by axis.", "Only the nearest neighbours are listed, so longer bonds may be left out.", "The remaining notes are on the crystal's structure and ground state.", "The gap in r²SCAN+rVV10 is typically 20 to 30% too narrow, by our tests."], "caution": "Some of these results are doubtful; see the notes after them.", "values": {"host_band_gap_eV": 1.71, "stable_charges": [2, 1, 0, -2], "further_charges_may_be_stable": true, "transition_levels": [{"charges": "+2/+1", "above_valence_band_eV": 0.27, "below_conduction_band_eV": 1.44}, {"charges": "+1/0", "above_valence_band_eV": 0.5, "below_conduction_band_eV": 1.21}, {"charges": "0/-2", "above_valence_band_eV": 1.7, "below_conduction_band_eV": 0.01}]}, "structure": {"cell": {"a": 4.179, "b": 12.61, "c": 5.976}, "sites": [["Cd", "4d", 0, 0.3367, 0], ["Zn", "2a", 0, 0, 0.0014], ["Se", "2b", 0, 0.5, 0.7237], ["Se", "4d", 0, 0.1586, 0.7676]], "relaxed_in": "r²SCAN+rVV10", "starting_structure": "a calculated one from the Alexandria database"}, "ground_state": {"method": "r²SCAN+rVV10", "program": "our DFT code", "energy_above_hull_meV_per_atom": 8, "magnetic_order": "none"}, "notes_on_the_results": {"notes": ["VASP then ran HSE06 on five of the defect's structures and on the perfect cell, with the atoms held. Those are the states that were stable in r²SCAN or might become so, and the hybrid hasn't tested any other charge. The valence-band top is the perfect cell's highest level, moved by r²SCAN's step from its k-point to the true top, and the gap of 1.7 eV is HSE06's by our DFT code.", "As the Fermi level rises through the gap, the defect's charge goes from +2 to +1, then 0, then −2. (+2/+1) lies 0.27 eV above the valence-band top and 1.44 eV below the conduction-band bottom. (+1/0) lies 0.50 eV above the valence-band top and 1.21 eV below the conduction-band bottom. (0/−2) lies 1.70 eV above the valence-band top and 0.01 eV below the conduction-band bottom. It takes more than one electron at once, but there the charge −1 lies 0.04 eV higher, so near that a negative U isn't shown.", "Counting from the valence-band top, the study from r²SCAN+rVV10's energies, in the same gap, has (+2/+1) at 0.22 eV; (+1/0) at 0.50 eV; (0/−2) at 1.56 eV.", "At a charge of +2, it has 4 Se at 2.48 to 2.67 Å, where Zn had 4 Se at 2.44 to 2.48 Å. At a charge of +1, with one unpaired electron and 72% of the atoms' spin on two Se, it has 3 Se at 2.51 to 2.62 Å, where Zn had 4 Se at 2.44 to 2.48 Å (of which 1 Se is now 3.08 Å away), and lies 0.5 Å off the site. At a charge of 0, it has 3 Se at 2.55 to 2.58 Å, where Zn had 4 Se at 2.44 to 2.48 Å (of which 1 Se is now 3.38 Å away), and lies 0.9 Å off the site. At a charge of −2, it has 1 Se at 2.44 Å and 2 Cd at 2.74 Å, where Zn had 4 Se at 2.44 to 2.48 Å (of which 3 Se are now 3.09 to 3.51 Å away), and lies 1.8 Å off the site, and one Se atom has moved 1.4 Å away from the defect's site.", "That near the valence-band top, and at so high a charge, (+2/+1) may not lie in the gap at all, given the error of the correction for the cell's size. That near the conduction-band bottom, and at so high a charge, (0/−2) may not lie in the gap at all, given the error of the correction for the cell's size.", "The charge +1 is stable by only 0.11 eV, which is within this method's error, so it may not be stable at all."]}, "run_times": {"this_property": ["Our DFT code, r²SCAN single point, 2 runs (6 atoms): 7 s (64 k-points) and 7 s (243 k-points) on 4 vCPUs.", "Our DFT code, r²SCAN single point with band energies (6 atoms, 64 k-points, bands at 78 k-points): 6 s on 16 vCPUs (AMD EPYC).", "Our DFT code, r²SCAN single point with band energies, 2 runs (6 atoms, bands at 4 k-points): 8 s (64 k-points) and 11 s (135 k-points) on 4 vCPUs.", "Our DFT code, HSE06 single point (6 atoms, 135 k-points): 52 s on 16 vCPUs (AMD EPYC).", "Our DFT code, r²SCAN DFPT Γ-point phonons, permittivity and Born charges with their ground state (6 atoms, 144 k-points, 576-point k-mesh for the density and further k-points of its own for the field's response): 87 s on 16 vCPUs (AMD EPYC).", "pydefect, finite-size charge corrections, 31 runs: 2 to 4 s each on 4 vCPUs, summing to 80 s.", "Its runs, timed or not, include those on the perfect crystal, and the semilocal search for the defect's structures."]}}